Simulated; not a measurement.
{"formula": "EuRu2Ge2", "space_group": "I4/mmm", "property": "Bader charges", "method": {"name": "r²SCAN, with Bader's analysis of the density", "program": "our DFT code", "known_error": "In our tests on over 100 crystals, our DFT code's and VASP's mean charges of an element differed by 0.01 e in the median, and by about 0.3 e at most, in perchlorates, where our DFT code's match a calculation with all the electrons."}, "notes": ["A Bader charge is not an oxidation state: in a salt it's usually smaller, and in an alloy it also counts how the atoms share the space.", "Our own script averages the atoms' charges, and gives any maximum of the density on a bond between two like atoms of a non-metal or metalloid to those atoms.", "Electrons between the atoms, as in an electride, count as an atom's unless the density has a maximum there.", "The remaining notes are on the crystal's structure and ground state.", "r²SCAN puts Eu's filled 4f levels too high, which narrows the gap of a compound of divalent Eu or closes it, and its volume can be 5% too small.", "r²SCAN can choose the wrong magnetic order in a metal."], "values": {"mean_charges_e": {"Eu": 1.43, "Ru": -0.55, "Ge": -0.16}, "mean_basin_volumes_Å3": {"Eu": 18.9, "Ru": 19.2, "Ge": 17.6}}, "structure": {"cell": {"a": 4.282, "c": 10.095}, "sites": [["Eu", "2a", 0, 0, 0], ["Ru", "4d", 0, 0.5, 0.25], ["Ge", "4e", 0, 0, 0.3633]], "relaxed_in": "r²SCAN", "starting_structure": "a calculated one from the Materials Project"}, "ground_state": {"method": "r²SCAN", "program": "our DFT code", "energy_above_hull_meV_per_atom": 0, "magnetic_order": "ferromagnetic"}, "run_times": {"this_property": ["Our DFT code, r²SCAN single point with Bader charges (5 atoms, 1,024 k-points, spin-polarised): 69 s on 4 vCPUs (AMD EPYC)."]}}